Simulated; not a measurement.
{"formula": "MgGa5", "space_group": "Cm", "property": "plasma frequency and Fermi velocity", "method": {"name": "r²SCAN", "program": "The DFT code and BoltzTraP2 26.3.1", "known_error": "In our tests on 28 metals, its plasma frequencies missed the measured ones by 13% in the median and were mostly too high, most of all in the magnets Fe and FeSn, at 1.7 and 2.6 times the measured."}, "notes": ["BoltzTraP2 interpolated the bands from 3818 irreducible k-points. The sums over the Fermi surface are at 300 K, without spin–orbit coupling. The plasma frequency is Drude's, unscreened. All electrons are taken to have one mean free path λ, which isn't calculated. Correlations that make electrons heavier are left out."], "caution": "The crystal's structure or ground state is in some doubt; see the notes after the results.", "structure": {"cell": {"a": 10.408, "b": 3.017, "c": 7.644, "beta": 114.84}, "sites": [["Mg", "2a", 0, 0, 0], ["Ga", "2a", 0.007, 0, 0.6038], ["Ga", "2a", 0.2899, 0, 0.6731], ["Ga", "2a", 0.3992, 0, 0.2632], ["Ga", "2a", 0.6891, 0, 0.3393], ["Ga", "2a", 0.712, 0, 0.9409]], "relaxed_in": "r²SCAN", "starting_structure": "a calculated one from the Alexandria database"}, "values": {"plasma_frequency_eV": 8.7, "rms_fermi_velocity_1e5_m_per_s": 12.2, "resistivity_times_mean_free_path_1e-16_ohm_m2": 8.49, "lowest_plasma_frequency_eV": 8.45, "highest_plasma_frequency_eV": 8.85, "resistivity_times_mean_free_path_along_best_axis_1e-16_ohm_m2": 8.33, "resistivity_times_mean_free_path_along_worst_axis_1e-16_ohm_m2": 8.82}, "ground_state": {"method": "r²SCAN", "program": "dft", "energy_above_hull_meV_per_atom": 129, "magnetic_order": "none"}, "notes_on_the_results": {"notes": ["The plasma frequency is 8.85 eV at 3° from a, 8.79 along b and 8.45 at 3° from the normal to the ab plane, with a root mean square of 8.70. On their own k-mesh, these sums have 0.36 states per eV and atom at the Fermi level.", "The resistivity times λ is 8.33 × 10⁻¹⁶ Ω m² at 2° from [10−1], 8.34 along b and 8.82 at 21° from [101], with a harmonic mean of 8.49.", "The remaining notes are on the crystal's structure and ground state.", "Another structure of this formula, one from the Materials Project in space group C2/m, lies 22 meV per atom below the crystal."]}, "run_times": {"this_property": ["r²SCAN single point with band energies (6 atoms, 400 k-points, bands at 198 k-points): 35 s on 4 vCPUs (Intel Xeon).", "r²SCAN single point with band energies, 7 runs (6 atoms, 400 k-points): from 13 s (bands at 320 k-points) to 46 s (bands at 1,909 k-points) on 16 vCPUs (Intel Xeon), summing to 3.0 min.", "BoltzTraP2, band interpolation and Boltzmann transport, 3 runs (6 atoms, 6 bands): from 12 s (198 irreducible k-points) to 19 s (1,376 irreducible k-points) on 4 vCPUs (AMD EPYC), summing to 46 s.", "BoltzTraP2, band interpolation and Boltzmann transport (6 atoms, 6 bands, 3,818 irreducible k-points): 37 s on 32 vCPUs (AMD EPYC).", "Together these used 73 vCPU-minutes."]}}